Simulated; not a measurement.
{"formula": "Rb2AcNpO6", "space_group": "Fm-3m", "property": "refractive index and optical absorption", "method": {"name": "r²SCAN by independent particles, moved to HSE06's gap, without excitons, local fields, phonons or spin–orbit coupling", "program": "dft", "known_error": "In our tests on 54 crystals with direct gaps over 1.2 eV, it missed the refractive index measured below the gap by 3% on average, while Abbe numbers were about a quarter too high, and absorption near the edge was often only half the measured."}, "notes": ["The onsets share the error of HSE06's gap. In our three tests on gaps that end in an empty f level, HSE06 without spin–orbit coupling lay 0 to 1.1 eV above the measured optical gap.", "The remaining notes are on the crystal's structure and ground state.", "Where empty 5f levels set the gap, that in r²SCAN can be far narrower than a hybrid functional's, and we haven't tested it against measurement.", "With spin–orbit coupling a gap in r²SCAN is usually too narrow, so it needn't be nearer the real one than the gap without."], "caution": "Some of these results are doubtful; see the notes after them.", "structure": {"cell": {"a": 8.987}, "sites": [["Rb", "8c", 0.25, 0.25, 0.25], ["Ac", "4a", 0, 0, 0], ["Np", "4b", 0.5, 0.5, 0.5], ["O", "24e", 0.2752, 0, 0]], "relaxed_in": "r²SCAN", "starting_structure": "a calculated one from the Alexandria database"}, "values": {"refractive_index_at_long_wavelengths": 1.98, "electronic_permittivity": 3.9, "refractive_index_at_589_nm": 2.04, "abbe_number": 21, "onset_of_direct_absorption_at_1_per_μm_eV": 4.07, "onset_above_band_gap_eV": 1.06, "onset_of_direct_absorption_at_10_per_μm_eV": 4.36, "direct_absorption_at_589_nm_per_μm": 0, "efficiency_of_an_ideal_solar_cell_0.5_μm_thick_by_direct_absorption_percent": 0.2}, "ground_state": {"method": "r²SCAN", "program": "dft", "energy_above_hull_meV_per_atom": 14, "magnetic_order": "none"}, "notes_on_the_results": {"notes": ["Every transition is moved up by 1.74 eV, which makes the least direct gap 3.01 eV, as in HSE06. That is also its band gap.", "The transition across r²SCAN's least direct gap, at Γ, is forbidden or nearly so: its Kane energy 2|p|²/m is under 0.01 eV. The first transition at that point whose mean Kane energy is 1 eV or more lies 1.41 eV higher.", "Direct absorption that is under 1 per μm, but can still matter in a thick piece, begins at the least direct gap of 3.01 eV.", "Up to 10 eV, the mean ε₂, smoothed by 0.1 eV, has 6 peaks, of which the lowest in energy and the most prominent are 6.8 at 4.5 eV, 4.9 at 6.0 eV, 6.5 at 7.0 eV and 3.0 at 9.3 eV.", "Sunlight (AM1.5G) offers 1.8 mA/cm² above the band gap of 3.01 eV, of which a film 500 nm thick on a mirror, with no reflection at its front, absorbs 0.1. With only the radiative loss of a perfect absorber with that gap, a film's efficiency would be 0.2%. That is as uncertain as the absorption near the edge.", "The shift exceeds the gap that it corrects, so the strength of the absorption near the edge is uncertain. With an empty 5f shell, the real absorption can begin far under HSE06's gap. UO₃'s begins about 1 eV under it (Wei et al., Chem. Sci. 16, 6744, 2025), and uranyl salts absorb from 2.5 eV (Skrodzki et al., Sci. Rep. 8, 11629, 2018), though our HSE06 gives UO₂F₂ a gap of 5.0 eV. If p, d or f levels of Np form a band edge, spin–orbit coupling mixes them, which can brighten a weak or forbidden transition, though not one that parity forbids. r²SCAN misplaces the f levels of Np, so the transitions from or to them are unreliable.", "Spin–orbit coupling, which is left out, narrows the least direct gap by 0.53 eV, and may move the onsets by as much. The Abbe number would be lower, with the edge so near to blue light. A solar cell's efficiency could be far from this one."]}, "run_times": {"this_property": ["HSE06 single point with band energies (10 atoms, 5×5×5 k-mesh, bands at 3 k-points): 3.1 min on 16 vCPUs (Intel Xeon).", "r²SCAN single point with independent-particle optics, 2 runs (10 atoms, 5×5×5 k-mesh): 11 s (1 k-point for the optics, 39 empty bands) and 46 s (61 empty bands, k·p interpolation between the k-points) on 4 vCPUs (Intel Xeon).", "Together these used 53 vCPU-minutes."]}}